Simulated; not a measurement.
{"formula": "CeCr4Al8", "space_group": "I4/mmm", "property": "orbital make-up of the electronic states", "method": {"name": "r²SCAN, with Löwdin's projections of the states", "program": "our DFT code", "known_error": "In our tests on 61 crystals, our DFT code and VASP agreed within 0.05 eV on a centre and 1 point on a share nine times in ten, but another choice of orbitals often changes a share by 10 to 60% of itself, and typically moves a centre by 0.1 eV, or by 0.3 for an early metal's d and 0.7 for a metal's p."}, "notes": ["Our DFT code projects the states on free atoms' orbitals, made orthogonal by Löwdin's method, and our own script averages over energy, so counts and shares are approximate.", "A shell's centre is the mean energy of the middle 80% of its filled states, over all its element's atoms, and its marks are the means around their 10% and 90% points. Its count includes its share of the bonds, so a formally empty shell has one too.", "Energies are from the Fermi level, and states are counted down to −12 eV, or −17 for Ce 5d, Cr 3d and Al 3p. A shell may have gaps between its marks, so its centre is a mean and needn't be a level. Weight in a distant band can pull a mark far out, and the centre too.", "Densities of states are of both spins, and are converged to about 5%, except beside narrow peaks and in dips. Those at the Fermi level are averaged over about 0.1 eV, so beside a steep edge they take in its tail.", "The rest of the states lies in shells that aren't named, such as most elements' outer s, or in no orbital, as between the atoms. Most metals' empty p shells aren't projected on, so their neighbours' counts and shares take in part of that weight.", "The d shell of Ce is wide enough to take in part of the neighbours' states, so its weight in the filled states and at the Fermi level can be too high.", "These states are calculated without spin–orbit coupling, which would split Ce 4f.", "The remaining notes are on the crystal's structure and ground state.", "r²SCAN leaves the 4f electron of trivalent Ce at the Fermi level, which can make an insulator a metal. A partly filled 4f shell has several states in r²SCAN, and a calculation can end in one that is up to 0.1 eV per atom above the lowest. r²SCAN puts the magnetic metals Cr, Fe and Co too low in energy beside many of their compounds, so one that has been made can seem unstable, most of all where that element is among its competing phases.", "r²SCAN can give a metal moments that are too large, or that the real one lacks, and can choose the wrong order."], "caution": "The crystal's structure or ground state is in some doubt; see the notes after the results.", "values": {"filled_shells": {"Ce 5d": {"electrons_per_atom": 2.5, "centre_eV": -2.52, "lower_mark_eV": -5.9, "upper_mark_eV": -0.6}, "Ce 4f": {"electrons_per_atom": 1.1, "centre_eV": -0.27, "lower_mark_eV": -1.7, "upper_mark_eV": -0.1}, "Cr 3d": {"electrons_per_atom": 5.1, "centre_eV": -2.43, "lower_mark_eV": -4.2, "upper_mark_eV": -1.1}, "Al 3p": {"electrons_per_atom": 2.2, "centre_eV": -3.55, "lower_mark_eV": -7.5, "upper_mark_eV": -1.0}}, "states_at_the_fermi_level_per_eV_per_atom": 0.35, "mean_states_per_eV_per_atom_in_ranges_from_the_fermi_level": {"−1.5 to 0 eV": 0.46, "−0.3 to 0 eV": 0.5, "0 to 0.3 eV": 0.36, "0 to 1.5 eV": 0.93}, "shares_at_the_fermi_level_percent": {"Cr 3d": 31, "Ce 4f": 28, "Al 3p": 22, "Ce 5d": 8, "the rest": 10}, "states_at_the_fermi_level_per_eV_per_atom_of_its_element": {"Ce 5d": 0.36, "Ce 4f": 1.27, "Cr 3d": 0.36, "Al 3p": 0.13}}, "structure": {"cell": {"a": 9.099, "c": 5.206}, "sites": [["Ce", "2a", 0, 0, 0], ["Cr", "8f", 0.25, 0.25, 0.25], ["Al", "8i", 0.3508, 0, 0], ["Al", "8j", 0.2739, 0.5, 0]], "relaxed_in": "r²SCAN", "starting_structure": "a calculated one from the Materials Project"}, "ground_state": {"method": "r²SCAN", "program": "our DFT code", "energy_above_hull_meV_per_atom": 5, "magnetic_order": "antiferromagnetic"}, "notes_on_the_results": {"notes": ["Within 1.5 eV of the Fermi level the density of states, per eV and atom and averaged over about 0.1 eV, is highest (1.67) at the upper end of that range. Within 1.5 eV of the Fermi level it is lowest (0.30) at −0.75 eV.", "The remaining notes are on the crystal's structure and ground state.", "In its magnetic order, a distortion shifts atoms by up to 0.03 Å, which is averaged out in the structure that is given."]}, "run_times": {"this_property": ["Our DFT code, r²SCAN single point with density of states (26 atoms, 112 k-points, 832-point k-mesh for the density of states, spin-polarised): 2.7 min on 16 vCPUs (AMD EPYC)."]}}